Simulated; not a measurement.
{"formula": "Cs2MnI2Cl2", "space_group": "C2/m", "property": "band gap", "method": {"name": "HSE06, without phonons or spin–orbit coupling, but for the values that name the coupling", "program": "dft"}, "notes": ["Whether the gap is direct is judged in the zone of the magnetic cell, which is twice as large as the crystal's primitive cell and folds its bands.", "Excitations within a partly filled d shell can absorb light far below this gap.", "That is with the moments along c, and is only an estimate, since a magnet's band edges may be other states in the two methods.", "The remaining notes are on the crystal's structure and ground state.", "r²SCAN+U+rVV10 can choose the wrong magnetic order, or give one to a crystal that really has none."], "values": {"band_gap_eV": 4.48, "gap_type": "indirect", "least_direct_gap_eV": 4.75, "band_gap_with_spin_orbit_eV": 4.42, "sizes_of_the_largest_moments_within_atomic_spheres_μB": {"Mn": 4.37}}, "structure": {"cell": {"a": 15.063, "b": 4.588, "c": 8.632, "beta": 117.28}, "sites": [["Cs", "4i", 0.1664, 0, 0.6773], ["Mn", "2a", 0, 0, 0], ["I", "4i", 0.4609, 0, 0.7312], ["Cl", "4i", 0.171, 0, 0.0717]], "relaxed_in": "r²SCAN+U+rVV10 (U = 1.7 eV on Mn)", "starting_structure": "a calculated one from the Alexandria database"}, "ground_state": {"method": "r²SCAN+U+rVV10", "program": "dft", "energy_above_hull_meV_per_atom": 71, "band_gap_eV": 3.86, "band_gap_with_spin_orbit_eV": 3.8, "magnetic_order": "antiferromagnetic"}, "notes_on_the_results": {"notes": ["The gap with spin–orbit coupling is HSE06's, less the 0.06 eV that the coupling takes from the gap in r²SCAN+U+rVV10 on this structure."], "on_the_method": {"known_error": "We have no test on such salts of divalent manganese, and in our tests on ten ionic halides without moments, to which it gave 4 to 6 eV, HSE06 was 1.1 to 2.6 eV narrower than the measured band gap."}}, "run_times": {"this_property": ["HSE06 single point with band energies (14 atoms, 12 k-points, bands at 6 k-points, spin-polarised): 45 s on 16 vCPUs (Intel Xeon)."]}}